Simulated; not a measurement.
{"formula": "Sr2In2O5", "space_group": "C2/m", "property": "point defect", "of": {"defect": "La on Sr's site"}, "method": {"name": "HSE06 supercell at one k-point, with the atoms held where r²SCAN left them after a search in PBEsol, and corrected for its size", "program": "VASP 6.6.1, with our DFT code for the band gap and the permittivities, and pydefect 0.10.1 for the correction"}, "notes": ["Charges from +1 to −1 were calculated, in a supercell of 72 atoms whose images lie 10.6 Å apart. There, at one mean-value k-point, away from Γ, VASP relaxed ten defect structures with PBEsol, and then, with r²SCAN, the best at each charge that the defect held. A relaxation stops, often at its first step in the second functional, once it is predicted to gain under 4 meV more in the first or 8 meV in the second, and that gain is counted. One that runs out of steps may have up to 50 meV left. The size correction (after Kumagai and Oba) uses a static permittivity of 10.8 to 18.6 by axis.", "Only the nearest neighbours are listed, so longer bonds may be left out.", "The remaining notes are on the crystal's structure and ground state.", "The gap of an oxide of Zn, Cd, In or tetravalent Sn in r²SCAN is often half the real one."], "caution": "Some of these results are doubtful; see the notes after them.", "values": {"host_band_gap_eV": 3.03, "stable_charges": [1, 0], "transition_levels": [{"charges": "+1/0", "above_valence_band_eV": 3.01, "below_conduction_band_eV": 0.02, "kind": "shallow donor"}]}, "structure": {"cell": {"a": 11.621, "b": 4.124, "c": 6.694, "beta": 123.84}, "sites": [["Sr", "4i", 0.3756, 0, 0.7252], ["In", "4i", 0.1117, 0, 0.8079], ["O", "2a", 0, 0, 0], ["O", "4i", 0.122, 0, 0.4998], ["O", "4i", 0.3497, 0, 0.0836]], "relaxed_in": "r²SCAN", "starting_structure": "a calculated one from the Alexandria database"}, "ground_state": {"method": "r²SCAN", "program": "our DFT code", "energy_above_hull_meV_per_atom": 87, "magnetic_order": "none"}, "notes_on_the_results": {"notes": ["VASP then ran HSE06 on two of the defect's structures and on the perfect cell, with the atoms held. Those are the states that were stable in r²SCAN or might become so, with any other spin that lay lowest in PBEsol but that neither of the two could hold, and the hybrid hasn't tested any other charge. The valence-band top is the perfect cell's highest level, moved by r²SCAN's step from its k-point to the true top, and the gap of 3.0 eV is HSE06's by our DFT code.", "As the Fermi level rises through the gap, the defect's charge goes from +1 to 0. (+1/0) is shallow: no deeper state of its electron was found, and a hydrogen-like model with a calculated band mass of 0.3 free-electron masses binds it by roughly 0.022 eV. No negative state was found to be stable in the gap.", "Counting from the valence-band top, the study from r²SCAN's energies, in the same gap, has (+1/0) shallow, about 0.022 eV from the conduction-band bottom by a hydrogen-like model.", "At a charge of +1, it has 7 O at 2.37 to 2.63 Å, where Sr had 7 O at 2.45 to 2.70 Å.", "In HSE06 some of the charge is in a band at a charge of 0, so that state is left out.", "Where La has a partly filled d or f shell, its levels are less sure, since its structures and spins come from semilocal functionals, and a hybrid too can misplace such a shell. At a charge of −1 the extra electrons spread widely from each of the search's usual starting structures that settled in PBEsol, whose conduction band lies too low. So four distorted starting structures were relaxed again at a k-point where that band lies 0.81 eV higher. None gave a settled structure with those electrons localised in the gap. A DX centre isn't ruled out.", "These further numbers aren't settled. A state at a charge of 0 isn't counted, since some of the charge is in a band. If it is counted, then by HSE06's own states, at +1 and 0, (+1/0) lies 0.48 eV inside the conduction band. The energy of so spread an electron depends on the cell. At its one k-point, the perfect crystal's lowest empty level lies 0.76 eV above the conduction-band bottom, and the electron gains up to 0.12 eV by exchange with itself.", "A shallow level's depth isn't the hybrid's own, since the model takes its mass and permittivity from the study in r²SCAN. HSE06 often makes so wide a gap too narrow, by a few tenths of an eV or, in the widest, by over 2 eV, so levels may lie further from one edge or both than is given, and one just inside the true gap may be missed.", "The remaining notes are on the crystal's structure and ground state.", "Another structure of this formula, a measured one (COD 2002271) in space group Ima2, lies 41 meV per atom below the crystal."], "on_the_method": {"known_error": "Twenty donors' levels were 0.13 eV from measured ones on average, but the eight deeper than 0.1 eV were 0.3 off and the worst 1.2."}}, "run_times": {"this_property": ["Our DFT code, r²SCAN single point (9 atoms, 72 k-points): 4 s on 4 vCPUs (AMD EPYC).", "Our DFT code, HSE06 single point with band energies (9 atoms, 72 k-points, bands at 3 k-points): 80 s on 16 vCPUs (Intel Xeon).", "Our DFT code, r²SCAN single point with band energies (9 atoms, 135 k-points, bands at 4 k-points): 4 s on 4 vCPUs (AMD EPYC).", "Our DFT code, r²SCAN DFPT Γ-point phonons, permittivity and Born charges with their ground state (9 atoms, 120 k-points, further k-points of its own for the field's response): 32 s on 16 vCPUs (AMD EPYC).", "pydefect, finite-size charge corrections, 11 runs: 2 s each on 4 vCPUs (AMD EPYC), summing to 22 s.", "Its runs, timed or not, include those on the perfect crystal, and the semilocal search for the defect's structures."]}}